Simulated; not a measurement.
{"formula": "ScAu2", "space_group": "I4/mmm", "property": "relaxed structure and ground state", "method": {"name": "BLYP", "program": "dft", "in_general": "The crystal is relaxed with density functional theory in a plane-wave PAW code, using BLYP, a GGA functional, with spin. DFT starts from a learned potential's guess (PET-MAD or PET-OMat) where that lies near the starting structure, and from the starting structure too where the guess goes far. A few collinear magnetic orders are tried wherever a moment survives, and the relaxation keeps the starting symmetry unless such an order lowers it. All this is at 0 K, for perfectly ordered crystals, without zero-point energy, spin–orbit coupling, a Hubbard U or long-range dispersion forces."}, "values": {"volume_Å3_per_atom": 19.84, "density_g_per_cm3": 12.24, "formation_energy_eV_per_atom": -0.886, "band_gap_eV": 0.0, "magnetic_order": "none"}, "structure": {"cell": {"a": 3.651, "c": 8.93}, "sites": [["Sc", "2a", 0, 0, 0], ["Au", "4e", 0, 0, 0.3382]], "relaxed_in": "BLYP", "starting_structure": "a calculated one from the Materials Project", "before_relaxation": {"space_group": "I4/mmm", "cell": {"a": 3.544, "c": 8.777}, "sites": [["Sc", "2a", 0, 0, 0], ["Au", "4e", 0, 0, 0.3369]]}}, "notes_on_the_results": {"notes": ["Relaxed ScAu₂: space group I4/mmm, 3 atoms in the primitive cell, 19.84 Å³ per atom, 12.24 g/cm³", "Neighbours: Sc has 10 Au (8 at 2.96 and 2 at 3.02 Å) and 4 Sc at 3.65 Å. Au has 5 Au (1 at 2.89 and 4 at 3.02 Å) and 5 Sc (4 at 2.96 and 1 at 3.02 Å).", "Formation energy: −0.886 eV per atom, from hcp Sc (space group P6_3/mmc) and fcc Au (space group Fm-3m).", "Magnetism: no moments. No lower state came from starting with parallel spins.", "Band gap (BLYP): none, so it is a metal. The density of states at the Fermi level, averaged over about 0.1 eV, is 0.40 per eV per atom."]}, "run_times": {"this_calculation": ["BLYP single point, 4 runs (3 atoms): from 3 s (200 k-points, spin-polarised) to 4 s (512 k-points, spin-polarised, light settings) on 4 vCPUs (AMD EPYC), summing to 14 s.", "BLYP relaxation, 2 runs (3 atoms, 6 steps): 5 s (864 k-points) and 13 s (3,888 k-points) on 4 vCPUs (AMD EPYC).", "BLYP single point with band energies (3 atoms, 864 k-points, bands at 336 k-points): 8 s on 4 vCPUs (AMD EPYC).", "Together these used 2.7 vCPU-minutes."]}}